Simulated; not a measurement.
{"formula": "Y2Sc4Au3C3", "space_group": "C2/c", "property": "plasma frequency and Fermi velocity", "method": {"name": "r²SCAN", "program": "The DFT code and BoltzTraP2 26.3.1", "known_error": "In our tests on 28 metals, its plasma frequencies missed the measured ones by 13% in the median and were mostly too high, most of all in the magnets Fe and FeSn, at 1.7 and 2.6 times the measured."}, "notes": ["BoltzTraP2 interpolated the bands from 8258 irreducible k-points. The sums over the Fermi surface are at 300 K, without spin–orbit coupling. The plasma frequency is Drude's, unscreened. All electrons are taken to have one mean free path λ, which isn't calculated. Correlations that make electrons heavier are left out.", "These are the figures of the magnetic order that is given, and can change much with that order."], "caution": "The crystal's structure or ground state is in some doubt; see the notes after the results.", "structure": {"cell": {"a": 10.363, "b": 5.969, "c": 14.148, "beta": 104.2}, "sites": [["Y", "8f", 0.0447, 0.0813, 0.8901], ["Sc", "8f", 0.1119, 0.4118, 0.083], ["Sc", "8f", 0.2254, 0.4184, 0.4171], ["Au", "4e", 0, 0.4756, 0.25], ["Au", "8f", 0.2177, 0.1321, 0.2503], ["C", "4c", 0.25, 0.25, 0], ["C", "8f", 0.0845, 0.2561, 0.4991]], "relaxed_in": "r²SCAN", "starting_structure": "a calculated one from the Open Quantum Materials Database"}, "values": {"plasma_frequency_eV": 2.2, "rms_fermi_velocity_1e5_m_per_s": 2.34, "resistivity_times_mean_free_path_1e-16_ohm_m2": 26.9, "lowest_plasma_frequency_eV": 2.04, "highest_plasma_frequency_eV": 2.3, "resistivity_times_mean_free_path_along_best_axis_1e-16_ohm_m2": 24.6, "resistivity_times_mean_free_path_along_worst_axis_1e-16_ohm_m2": 29.5, "spin_polarisation_of_current_percent": -3}, "ground_state": {"method": "r²SCAN", "program": "dft", "energy_above_hull_meV_per_atom": 51, "magnetic_order": "ferromagnetic", "kind_of_order_is_decided_in_this_method": false}, "notes_on_the_results": {"notes": ["The plasma frequency is 2.30 eV at 3° from a, 2.25 along b and 2.04 at 3° from the normal to the ab plane, with a root mean square of 2.20.", "The resistivity times λ is 24.6 × 10⁻¹⁶ Ω m² along a, 27.1 along b and 29.5 normal to the ab plane, with a harmonic mean of 26.9.", "The mean plasma frequency is 1.54 eV for the majority spin and 1.58 eV for the minority spin, which add in squares. In these sums the two spins have 0.38 and 0.22 states per eV and atom, with root-mean-square velocities of 2.04 and 2.78 × 10⁵ m/s. With one relaxation time, the current's spin polarisation is 3%, in favour of the minority spin.", "The remaining notes are on the crystal's structure and ground state.", "The magnetic order is undecided, since the lowest states are too close to rank with confidence. DFT often gives a metal weak moments that the real one lacks, so this one's may not be real."]}, "run_times": {"this_property": ["r²SCAN single point with band energies, 36 runs (24 atoms, 243 k-points, spin-polarised): from 1.7 min (bands at 57 k-points) to 9.9 min (bands at 434 k-points) on 16 vCPUs, summing to 2.1 h.", "BoltzTraP2, band interpolation and Boltzmann transport, 5 runs (24 atoms): from 3 s (19 bands, 148 irreducible k-points) to 37 s (20 bands, 2,658 irreducible k-points) on 4 vCPUs (AMD EPYC), summing to 58 s.", "BoltzTraP2, band interpolation and Boltzmann transport (24 atoms, 20 bands, 8,258 irreducible k-points): 3.3 min on 32 vCPUs (AMD EPYC).", "Together these used 36 vCPU-hours."]}}